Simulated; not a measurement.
{"formula": "AgZnPO4", "space_group": "P2_1/c", "property": "vacancy", "of": {"defect": "Ag vacancy", "charge": 0}, "method": {"name": "r²SCAN supercell, relaxed in a fixed cell", "program": "dft", "known_error": "In 25 pure metals the vacancy's energy was 0.3 eV from the measured one on average and up to 1.1 eV off, and five vacancies other than O's in compounds with a gap were 0.2 to 1.1 eV too low; no alloy or metallic compound was checked, and of magnetic compounds only two oxides, whose O vacancies were 0.3 and 0.9 eV too high."}, "notes": ["It is in a supercell of 112 atoms that repeats every 12.5 Å.", "In the compound the chemical potential of Ag is at most its element's, and wherever it is lower, the vacancy costs less by as much.", "Only the neutral defect was calculated, though in a crystal with a gap a charged one may cost less.", "The remaining notes are on the crystal's structure and ground state.", "r²SCAN puts Cu's and Ag's filled d levels too high, so such a compound's gap is typically 0.8 to 1.5 eV too narrow, and can close."], "caution": "Some of these results are doubtful; see the notes after them.", "values": {"formation_energy_with_its_atom_put_in_its_element_eV": 1.24, "the_same_with_no_atom_moved_eV": 1.59, "element_as": "fcc Ag (space group Fm-3m)", "change_of_net_moment_muB": null}, "structure": {"cell": {"a": 5.119, "b": 10.447, "c": 8.871, "beta": 124.08}, "sites": [["Ag", "4e", 0.1705, 0.1058, 0.4843], ["Zn", "4e", 0.3429, 0.6579, 0.5262], ["P", "4e", 0.3853, 0.1059, 0.2066], ["O", "4e", 0.0709, 0.1221, 0.1905], ["O", "4e", 0.3509, 0.671, 0.1155], ["O", "4e", 0.351, 0.1645, 0.0377], ["O", "4e", 0.4771, 0.5371, 0.7237]], "relaxed_in": "r²SCAN", "starting_structure": "a measured one from the Crystallography Open Database"}, "ground_state": {"method": "r²SCAN", "program": "dft", "energy_above_hull_meV_per_atom": 0, "magnetic_order": "none"}, "notes_on_the_results": {"notes": ["Relaxing moves the nearest atoms: 4 O by 0.06 Å outwards on average.", "It has no moment in this cell, where both spins share an odd number of electrons equally, though a lone vacancy would have at least one unpaired. The crystal's gap in r²SCAN is 2.26 eV, and the vacancy leaves 1.0 holes in the valence band or near it. Electrons or holes crowd the band of so small a cell, and an estimate of that, 0.02 eV, has been taken off the energy.", "Many real oxides, nitrides and halides trap a hole on one or two anions beside a cation's vacancy, and a functional without exact exchange tends to spread it. So such a vacancy's empty levels may lie much deeper in the gap, and nothing here shows that it is a shallow acceptor.", "A learned potential (PET-OMat) gave DFT its first guess, and found no other low minimum by pushing the atoms around this vacancy.", "The remaining notes are on the crystal's structure and ground state.", "An estimate puts this formula's other structure higher. It rests on a stored DFT result in the DFT code's r²SCAN+rVV10, shifted by a fit to the scale of the DFT code's r²SCAN. Only the shift depends on a structure that a learned potential relaxed."]}, "run_times": {"this_property": ["The learned potential PET-OMat, relaxations of a supercell with a vacancy (111 atoms, 1 defect position): 2.4 min on 16 vCPUs (Intel Xeon).", "r²SCAN relaxation in a fixed cell, 2 runs (4 k-points, 6 steps): 50 s (112 atoms) and 55 s (111 atoms) on 16 vCPUs (Intel Xeon).", "r²SCAN single point, 5 runs: from 14 s (28 atoms, 64 k-points) to 2.4 min (111 atoms, 16 k-points) on 16 vCPUs (Intel Xeon), summing to 5.5 min.", "r²SCAN single point (28 atoms, 16 k-points): 20 s on 4 vCPUs (Intel Xeon).", "Together these used 2.6 vCPU-hours.", "Its runs, timed or not, include those on the perfect crystal, but not any shared ones behind its element's energy."]}}